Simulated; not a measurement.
{"fragment": "SiH2Br", "formula": "SiH2Br", "face": "tetragonal MoSi₂(110)", "about": "Part of a network of reactions for the thermal atomic layer deposition of MoSi2 on itself. The slab was cut from the crystal at rev-vdW-DF2's lattice (a = 3.215, c = 7.867 Å), and is 6.8 Å thick, with its lowest 50% of atoms held and Mo and Si outermost. In rev-vdW-DF2 its surface energy is 8% above that of the lowest face that was tried, (112), at chemical potentials midway between those of the film's equilibria with its two neighbouring solids. In rev-vdW-DF2's tests of this slab with Cl, CO and an adatom, a finer k-mesh than the energies' moved an energy of adsorption by up to 0.005 eV (0.2%), a wider cell (where the site was the same) by 0.007 eV (0.3%), and more held layers by 0.04 eV (2.1%), where the percentages are of those energies' mean size. The film is taken to be this form of the crystal, though it may grow in another, or be amorphous.", "method": "Plane-wave PAW DFT. rev-vdW-DF2 made the structures and vibrations, from starts that learned potentials proposed, and r²SCAN+rVV10, optB88-vdW and RPBE are single points on those structures. optB88-vdW is close kin to rev-vdW-DF2, so their agreement shows little, and RPBE has no dispersion, so it binds large fragments too weakly. A star marks what is adsorbed. Each fragment is alone in its cell on a clean face, where a film that grows is crowded and rough. Energies are electronic, with no zero-point energy unless they say so. The slab is Mo28Si56, with its lowest 42 atoms held, in a cell of 1.25 nm² by 22.5 Å, with a dipole correction. Its k-mesh is 2×2 shifted for structures and 3×3 for energies, which are extrapolated from a Gaussian smearing of 0.2 eV. Each energy had a search for lower electronic states. rev-vdW-DF2's also tested for a magnet, and the other methods have spin only where it found one. Free molecules and solids were relaxed in rev-vdW-DF2 too, in cells and meshes of their own, and each method has one cutoff for them and the slab. Atoms count as bonded within 1.22 times the sum of their covalent radii plus 0.1 Å, and hollows of different stacking aren't told apart. Wavenumbers are with the slab held still, so by the reduced mass the stretch of a bond to one of its atoms is too low, by up to about half where that atom is much the lighter.", "search": "The learned potential PET-MAD relaxed 40 starts, which were made by docking it at random sites. It then tried 16 changes to the lowest. Another learned potential relaxed 96 more starts. DFT relaxed 5 of the proposed structures.", "known_errors": ["Against 9 binding energies of H, O and small molecules on Ru, Rh and Ir, derived from measurements, the mean absolute error was 0.33 eV (29% of the mean size) in rev-vdW-DF2, 0.49 (43%) in r²SCAN+rVV10, 0.33 (29%) in optB88-vdW and 0.29 (25%) in RPBE. In rev-vdW-DF2, all of them were too strong. RPBE's error is mostly that of NH₃ and two alkanes, which it binds too weakly or not at all. In rev-vdW-DF2, 7 differences between them of over 0.2 eV (0.61 on average) were 25% off, and 100% had the right sign. So rev-vdW-DF2 missed our pass mark (0.2 eV and 25%, with differences under 50% off and 85% right in sign). Trends between faces are barely tested. No measured case had a halogen, a precursor or a large ligand, or was on Mo or a compound.", "A random 75 early fragments were searched again, about three times as hard and from another seed. In rev-vdW-DF2 that found a state over 0.1 eV lower (3% of a mean formation energy) in 6 of them, by at most 0.8 eV. The larger ones among them had had about 50 to 65 starts on PET-MAD, where later ones have 112."], "first_starts_that_became_something_else_on_PET-MAD": {"SiH2* + Br*": 9, "Br* + 2 H* + Si*": 3, "SiH* + Br* + H*": 1}, "formation_energy_eV": {"reaction": "SiH4(g) + HBr(g) → SiH2Br* + 1.5 H2(g)", "rev-vdW-DF2": -2.18, "r²SCAN+rVV10": -2.18, "optB88-vdW": -2.17, "RPBE": -1.34, "range": "0.84 eV, 43% of their mean size (0.01 eV without RPBE)", "signs": "agree"}, "in_rev-vdW-DF2": {"bonded": "Si to 1 Mo; Br to 1 Mo", "bonds_to_the_slab_Å": {"Si1–Mo(s)": [2.52], "Br4–Mo(s)": [2.77]}, "own_bonds_Å": {"Si1–H2": 1.5, "Si1–H3": 1.5, "Si1–Br4": 2.59}, "bader_charge_e": -0.38, "bader_charges_e": {"Si1": 1.46, "H2": -0.65, "H3": -0.65, "Br4": -0.54}, "work_function_eV": {"clean": 4.45, "with_it": 4.75}, "d_band_centre_of_the_bonded_atoms_when_clean_eV": -0.11, "largest_move_of_a_slab_atom_Å": 0.14, "wavenumbers_cm-1": "40 73 76 120 177 266 421 578 671 923 2068 2080", "poses_and_their_eV_above_it_on_the_structures_mesh": [["Si to 1 Mo; Br to 1 Mo", 0.0], ["Si to 1 Mo; Br to 1 Mo", 0.04], ["Si to 1 Mo and 1 Si; H to 1 Mo", 0.2]], "structure_Å": "Si1 0.00 0.00 2.30; H2 1.20 -0.12 3.20; H3 -1.14 0.35 3.23; Br4 -0.50 -2.53 2.53; Mo(s) 0.15 0.84 -0.07; Mo(s) -0.69 -3.49 -0.06"}, "doubts": ["Some of these results are doubtful; see the notes after them."], "notes_on_the_results": {"doubts": ["In DFT 1 of its 5 starts didn't stay whole, and the lowest of those became SiH2* + Br*, so this minimum may be a high and short-lived one, whose energy is no guide to how strongly the face binds it."]}, "run_times": ["a search for a fragment's poses with the learned potential PET-MAD (88 atoms): 279 s on 16 vCPUs (Intel Xeon).", "relaxations with a learned potential, and not DFT (88 atoms): 12 s on one shared H100.", "rev-vdW-DF2 relaxation of a slab, 6 runs (84 to 88 atoms): 23 to 156 s each on 16 vCPUs (AMD EPYC, Intel Xeon).", "rev-vdW-DF2 single point on a slab, with a search for lower electronic states, 3 runs (84 to 88 atoms): 35 to 614 s each on 16 vCPUs (AMD EPYC, Intel Xeon).", "r²SCAN+rVV10 single point on a slab, with a search for lower electronic states, 2 runs (84 to 88 atoms): 81 to 251 s each on 16 vCPUs (AMD EPYC, Intel Xeon).", "optB88-vdW single point on a slab, with a search for lower electronic states, 2 runs (84 to 88 atoms): 36 to 63 s each on 16 vCPUs (AMD EPYC, Intel Xeon).", "RPBE single point on a slab, with a search for lower electronic states, 2 runs (84 to 88 atoms): 34 to 101 s each on 16 vCPUs (Intel Xeon).", "rev-vdW-DF2 force constants of an adsorbate by finite differences in the DFT code (88 atoms): 454 s on 16 vCPUs (Intel Xeon)."]}